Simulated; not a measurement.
{"formula": "Na3SiSe4", "space_group": "P2_1/c", "property": "point defect", "of": {"defect": "Br on Se's site", "site": ["Se", "4e", 0.1403, 0.6808, 0.5753]}, "method": {"name": "DD-RSH-CAM supercell at one k-point, with the atoms held where r²SCAN+rVV10 left them after a search in PBEsol, and corrected for its size", "program": "VASP 6.6.1, with our DFT code for the band gap and the permittivities, and pydefect 0.10.1 for the correction", "known_error": "Seventeen donors' levels were 0.19 eV from measured ones on average, but the six deeper than 0.1 eV were 0.4 off and the worst 1.7."}, "notes": ["Only the nearest neighbours are listed, so longer bonds may be left out.", "The remaining notes are on the crystal's structure and ground state.", "The gap in r²SCAN+rVV10 is typically 20 to 30% too narrow, by our tests."], "caution": "Some of these results are doubtful; see the notes after them.", "structure": {"cell": {"a": 7.256, "b": 16.859, "c": 13.624, "beta": 98.96}, "sites": [["Na", "4e", 0.0137, 0.202, 0.2848], ["Na", "4e", 0.0537, 0.5505, 0.7185], ["Na", "4e", 0.2468, 0.0659, 0.5004], ["Na", "4e", 0.2972, 0.6703, 0.9913], ["Na", "4e", 0.4278, 0.6118, 0.4788], ["Na", "4e", 0.4272, 0.1727, 0.7675], ["Si", "4e", 0.1128, 0.2243, 0.0277], ["Si", "4e", 0.3923, 0.5265, 0.231], ["Se", "4e", 0.058, 0.1812, 0.6365], ["Se", "4e", 0.1403, 0.6808, 0.5753], ["Se", "4e", 0.139, 0.5662, 0.1266], ["Se", "4e", 0.1975, 0.1077, 0.1177], ["Se", "4e", 0.3233, 0.0323, 0.8674], ["Se", "4e", 0.3362, 0.2341, 0.4431], ["Se", "4e", 0.4072, 0.5431, 0.8469], ["Se", "4e", 0.4791, 0.1512, 0.2202]], "relaxed_in": "r²SCAN+rVV10", "starting_structure": "a calculated one from the Materials Project"}, "values": {"host_band_gap_eV": 3.67, "stable_charges": null, "transition_levels": [{"charges": "+1/-1", "above_valence_band_eV": null, "below_conduction_band_eV": null}]}, "ground_state": {"method": "r²SCAN+rVV10", "program": "our DFT code", "energy_above_hull_meV_per_atom": 1, "magnetic_order": "none"}, "notes_on_the_results": {"notes": ["Charges from +1 to −1 were calculated, in a supercell of 128 atoms whose images lie 14.4 Å apart. There, at one mean-value k-point, away from Γ, VASP relaxed 13 defect structures with PBEsol, and then, with r²SCAN+rVV10, the best at each charge that the defect held. A relaxation stops, often at its first step in the second functional, once it is predicted to gain under 4 meV more in the first or 8 meV in the second, and that gain is counted. One that runs out of steps may have up to 50 meV left. The size correction (after Kumagai and Oba) uses a static permittivity of 8.1 to 8.5 by axis. Of three sites it is on the one that is lowest at a charge of +1, by 0.01 and 0.62 eV in PBEsol. Its other charges were started only there, and on another site its levels may differ. Of the eight sites that Se has, only three were calculated.", "VASP then ran DD-RSH-CAM on three of the defect's structures and on the perfect cell, with the atoms held. Those are the states that were stable in r²SCAN or might become so, and the hybrid hasn't tested any other charge. The valence-band top is the perfect cell's highest level, moved by r²SCAN's step from its k-point to the true top, and the gap of 3.7 eV is DD-RSH-CAM's by our DFT code. DD-RSH-CAM's share of exact exchange falls from 100% at short range to 23% at long range, which is the inverse of the crystal's electronic permittivity, and is half way between at 0.4 Å.", "The study in r²SCAN has these doubts. At a charge of −1, but for the move of the conduction-band bottom to HSE06's, electrons are bound hardly more deeply than in the perfect crystal, if at all, and may lie on the host. So that charge isn't counted. Whether a charge more negative than +1 is stable isn't known, since that turns on an energy that this method can't give. The hybrid ran only on its structures, so a level beside a charge of −1 isn't settled here either.", "As the Fermi level rises through the gap, the defect's charge seems to go from +1 to −1. (+1/−1) isn't settled, and came out 1.88 eV above the valence-band top and 1.79 eV below the conduction-band bottom. It takes more than one electron at once (negative U), and there the charge 0 lies 0.20 eV higher.", "Counting from the valence-band top, the study from r²SCAN+rVV10's energies, in HSE06's gap of 2.7 eV, has (+1/−1) at 1.18 eV. That puts (+1/−1) 1.55 eV below HSE06's conduction-band bottom. Not all of that study's levels are settled.", "At a charge of +1, it has 1 Si at 2.38 Å, where Se had 1 Si at 2.25 Å. At a charge of −1, it has 1 Si at 2.57 Å and 3 Na at 2.97 Å, where Se had 1 Si at 2.25 Å and 3 Na at 2.88 to 3.07 Å, and lies 0.7 Å off the site, and one Na atom has moved 1.3 Å off its site."]}, "run_times": {"this_property": ["Our DFT code, r²SCAN DFPT permittivity and Born charges with their ground state (64 atoms, 12 k-points, further k-points of its own for the field's response): 2.4 min on 16 vCPUs (Intel Xeon).", "Our DFT code, RPA@r²SCAN dielectric matrix at one q-point with its ground state (64 atoms, 2 k-points, 6,868 empty bands, 100 eV screening cutoff): 35 min on 32 vCPUs (Intel Xeon).", "Our DFT code, DD-RSH-CAM single point (64 atoms, 3 k-points): 8.1 min on 32 vCPUs (Intel Xeon).", "Our DFT code, DD-RSH-CAM's screened stand-in single point with band energies (64 atoms, 3 k-points, bands at 2 k-points): 11 min on 32 vCPUs (Intel Xeon).", "Our DFT code, r²SCAN single point, 2 runs (64 atoms): 12 s (8 k-points) and 80 s (36 k-points) on 16 vCPUs.", "Our DFT code, r²SCAN single point with band energies, 3 runs (64 atoms): from 56 s (16 k-points, bands at 4 k-points) to 1.8 min (8 k-points, bands at 34 k-points) on 16 vCPUs (Intel Xeon), summing to 4.2 min.", "Our DFT code, HSE06 single point with band energies (64 atoms, 3 k-points, bands at 2 k-points): 11 min on 32 vCPUs (Intel Xeon).", "Our DFT code, r²SCAN DFPT Γ-point phonons, permittivity and Born charges with their ground state (64 atoms, 12 k-points, further k-points of its own for the field's response): 11 min on 16 vCPUs (AMD EPYC).", "pydefect, finite-size charge corrections, 14 runs: 2 to 4 s each on 4 vCPUs, summing to 33 s.", "Its runs, timed or not, include those on the perfect crystal, and the semilocal search for the defect's structures."]}}